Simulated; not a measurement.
{"fragment": "Ru(acac)", "formula": "RuC5H7O2", "abbreviations": {"acac": "acetylacetonate, C5H7O2"}, "face": "RuAl(100)", "about": "Part of a network of reactions for the thermal atomic layer deposition of RuAl on itself. The slab was cut from the crystal at rev-vdW-DF2's lattice (a = 2.993 Å), and is 8.8 Å thick, with its lowest 57% of atoms held and Al outermost. In rev-vdW-DF2 it had the lowest surface energy of 8 endings of 5 low-index faces that aren't polar, each in its smallest cell, at chemical potentials midway between those of the film's equilibria with its two neighbouring solids. In rev-vdW-DF2's tests of this slab with Cl, CO and an adatom, a finer k-mesh than the energies' moved an energy of adsorption by up to 0.02 eV (0.9%), a wider cell (where the site was the same) by 0.02 eV (0.9%), and more held layers by 0.02 eV (1.2%), where the percentages are of those energies' mean size.", "method": "Plane-wave PAW DFT. rev-vdW-DF2 made the structures and vibrations, from starts that learned potentials proposed, and r²SCAN+rVV10, optB88-vdW and RPBE are single points on those structures. optB88-vdW is close kin to rev-vdW-DF2, so their agreement shows little, and RPBE has no dispersion, so it binds large fragments too weakly. A star marks what is adsorbed. Each fragment is alone in its cell on a clean face, where a film that grows is crowded and rough. Energies are electronic, with no zero-point energy unless they say so. The slab is Al48Ru36, with its lowest 48 atoms held, in a cell of 1.07 nm² by 27.5 Å, with a dipole correction. Its k-mesh is 2×2 shifted for structures and 3×3 for energies, which are extrapolated from a Gaussian smearing of 0.2 eV. Each energy had a search for lower electronic states. rev-vdW-DF2's also tested for a magnet, and the other methods have spin only where it found one. Free molecules and solids were relaxed in rev-vdW-DF2 too, in cells and meshes of their own, and each method has one cutoff for them and the slab. Atoms count as bonded within 1.22 times the sum of their covalent radii plus 0.1 Å, and hollows of different stacking aren't told apart. Wavenumbers are with the slab held still, so by the reduced mass the stretch of a bond to one of its atoms is too low, by up to about half where that atom is much the lighter.", "search": "The learned potential PET-MAD relaxed 112 starts, which were made by docking it at random sites. It then tried 96 changes to the lowest. Another learned potential relaxed 144 more starts. DFT relaxed 6 of the proposed structures. Its state came from none of those searches' starts, but from a second search or a saddle's descent.", "known_errors": ["Against 9 binding energies of H, O and small molecules on Ru, Rh and Ir, derived from measurements, the mean absolute error was 0.33 eV (29% of the mean size) in rev-vdW-DF2, 0.49 (43%) in r²SCAN+rVV10, 0.33 (29%) in optB88-vdW and 0.29 (25%) in RPBE. In rev-vdW-DF2, all of them were too strong. RPBE's error is mostly that of NH₃ and two alkanes, which it binds too weakly or not at all. In rev-vdW-DF2, 7 differences between them of over 0.2 eV (0.61 on average) were 25% off, and 100% had the right sign. So rev-vdW-DF2 missed our pass mark (0.2 eV and 25%, with differences under 50% off and 85% right in sign). Trends between faces are barely tested. No measured case had a halogen, a precursor or a large ligand, or was on Mo or a compound.", "In all 26 whole reactions that were checked against tabulated enthalpies (of metal halides, carbonyls and RuO₄), all four methods put the way from the gaseous precursor to the film too far uphill, by a mean 1.6 to 1.9 eV a molecule (47% to 57% of the mean size). Their spread doesn't show this error, and how it's shared among the steps is unknown.", "A random 75 early fragments were searched again, about three times as hard and from another seed. In rev-vdW-DF2 that found a state over 0.1 eV lower (3% of a mean formation energy) in 6 of them, by at most 0.8 eV. The larger ones among them had had about 50 to 65 starts on PET-MAD, where later ones have 112."], "first_starts_that_became_something_else_on_PET-MAD": {"Ru* + acac*": 31, "Ru(CH3CCHC(CH3)O)* + O*": 1, "RuH(CH3C(O)CHC(CH2)O)*": 1, "RuH(CH3C(O)CC(CH3)O)*": 1, "others": 1}, "formation_energy_eV": {"reaction": "Ru(solid) + 5 CH4(g) + 2 H2O(g) → Ru(acac)* + 8.5 H2(g)", "rev-vdW-DF2": 4.02, "r²SCAN+rVV10": 4.9, "optB88-vdW": 3.61, "RPBE": 5.66, "range": "2.05 eV, 45% of their mean size (1.29 eV without RPBE)", "signs": "agree"}, "in_rev-vdW-DF2": {"bonded": "Ru to 4 Al and 1 Ru; O to 1 Al (×2)", "bonds_to_the_slab_Å": {"Ru1–Al(s)": [2.36, 2.36, 2.72, 2.72], "Ru1–Ru(s)": [3.02], "O7–Al(s)": [1.84], "O15–Al(s)": [1.84]}, "own_bonds_Å": {"C2–C6": 1.5, "C6–O7": 1.3, "Ru1–C8": 2.24, "C6–C8": 1.43, "C8–C10": 1.43, "C10–C11": 1.5, "C10–O15": 1.31}, "bader_charge_e": -2.8, "bader_charges_e": {"Ru1": -1.48, "C2": 0.02, "C6": 0.69, "O7": -1.35, "C8": -0.12, "C10": 0.69, "C11": 0.02, "O15": -1.35}, "work_function_eV": {"clean": 3.36, "with_it": 3.4}, "d_band_centre_of_the_bonded_atoms_when_clean_eV": -1.24, "largest_move_of_a_slab_atom_Å": 0.24, "poses_and_their_eV_above_it_on_the_structures_mesh": [["Ru to 4 Al and 1 Ru; O to 1 Al (×2)", 0.0], ["Ru to 4 Al and 1 Ru; O to 1 Al", 0.34], ["Ru to 4 Al and 1 Ru; O to 1 Al (×2)", 0.35], ["Ru to 4 Al and 1 Ru; O to 1 Al", 0.44]], "structure_Å": "Ru1 0.00 0.00 1.55; C2 1.07 -2.91 3.41; H3 0.88 -3.71 4.15; H4 1.82 -3.30 2.70; H5 1.47 -2.03 3.91; C6 -0.22 -2.63 2.68; O7 -0.69 -3.62 1.97; C8 -0.96 -1.44 2.98; H9 -0.56 -0.84 3.81; C10 -2.34 -1.21 2.68; C11 -3.09 -0.13 3.41; H12 -3.76 -0.61 4.15; H13 -3.74 0.41 2.70; H14 -2.43 0.58 3.91; O15 -3.07 -2.03 1.97; Ru(s) 0.29 0.43 -1.42; Al(s) -1.78 0.04 0.00; Al(s) -0.10 2.34 0.16; Al(s) 2.20 0.80 0.16; Al(s) 0.72 -1.63 0.00; Al(s) -0.91 -4.05 0.20; Al(s) -3.39 -2.40 0.20"}, "run_times": ["a search for a fragment's poses with the learned potential PET-MAD (99 atoms): 1,046 s on 16 vCPUs (AMD EPYC).", "relaxations with a learned potential, and not DFT (99 atoms): 32 s on one shared H100.", "rev-vdW-DF2 relaxation of a slab, 7 runs (84 to 99 atoms): 28 to 395 s each on 16 vCPUs (AMD EPYC, Intel Xeon).", "rev-vdW-DF2 single point on a slab, with a search for lower electronic states, 3 runs (84 to 99 atoms): 16 to 519 s each on 16 vCPUs (AMD EPYC).", "r²SCAN+rVV10 single point on a slab, with a search for lower electronic states, 2 runs (84 to 99 atoms): 105 to 111 s each on 16 vCPUs (AMD EPYC).", "optB88-vdW single point on a slab, with a search for lower electronic states, 2 runs (84 to 99 atoms): 30 to 67 s each on 16 vCPUs (AMD EPYC).", "RPBE single point on a slab, with a search for lower electronic states, 2 runs (84 to 99 atoms): 25 to 51 s each on 16 vCPUs (AMD EPYC).", "rev-vdW-DF2 force constants of an adsorbate by finite differences in the DFT code, 3 runs (99 atoms): 648 to 758 s each on 16 vCPUs (AMD EPYC)."]}